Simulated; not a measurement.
{"formula": "Sr2Pt3AuIn4", "space_group": "P-4m2", "property": "Bader charges", "method": {"name": "r²SCAN, with Bader's analysis of the density", "program": "our DFT code", "known_error": "In our tests on over 100 crystals, our DFT code's and VASP's mean charges of an element differed by 0.01 e in the median, and by about 0.3 e at most, in perchlorates, where our DFT code's match a calculation with all the electrons."}, "notes": ["Sites are numbered by element in the order of the structure's list, and are given only where an element's atoms differ by 0.05 e or more.", "A Bader charge is not an oxidation state: in a salt it's usually smaller, and in an alloy it also counts how the atoms share the space.", "Our own script averages the atoms' charges, and gives any maximum of the density on a bond between two like atoms of a non-metal or metalloid to those atoms.", "Electrons between the atoms, as in an electride, count as an atom's unless the density has a maximum there.", "The values leave out spin–orbit coupling."], "values": {"mean_charges_e": {"Sr": 1.47, "Pt": -1.34, "Au": -0.91, "In": 0.5}, "charges_of_unlike_sites_e": {"Pt1": -1.16, "Pt2": -1.44}, "mean_basin_volumes_Å3": {"Sr": 19.9, "Pt": 29.8, "Au": 26.7, "In": 20.8}}, "structure": {"cell": {"a": 4.801, "c": 10.369}, "sites": [["Sr", "2g", 0, 0.5, 0.2387], ["Pt", "1a", 0, 0, 0], ["Pt", "2g", 0, 0.5, 0.6229], ["Au", "1b", 0.5, 0.5, 0], ["In", "1c", 0.5, 0.5, 0.5], ["In", "1d", 0, 0, 0.5], ["In", "2g", 0, 0.5, 0.8761]], "relaxed_in": "r²SCAN", "starting_structure": "a calculated one from the Alexandria database"}, "ground_state": {"method": "r²SCAN", "program": "our DFT code", "energy_above_hull_meV_per_atom": 33, "magnetic_order": "none"}, "run_times": {"this_property": ["Our DFT code, r²SCAN single point with Bader charges (10 atoms, 384 k-points): 39 s on 4 vCPUs (AMD EPYC)."]}}